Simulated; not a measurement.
{"formula": "Ti3O4", "space_group": "Fmm2", "property": "band gap", "method": {"name": "HSE06, without phonons or spin–orbit coupling", "program": "dft", "known_error": "In our tests on seven magnetic oxides of Ti or V, HSE06's gap was 0.9 to 2.2 eV wider than the measured one."}, "notes": ["Those differ slightly, which adds to the error of any difference between the runs, and can by itself fail a check.", "Whether the gap is direct is judged in the zone of the magnetic cell, which is twice as large as the crystal's primitive cell and folds its bands.", "HSE06 can hold up moments and open a false gap in a compound that is really a metal, as many with one d electron or a mixed valence are.", "The remaining notes are on the crystal's structure and ground state.", "r²SCAN+U can choose the wrong magnetic order, or give one to a crystal that really has none.", "A U can give moments to a compound with one d electron that really has none, as it does the metal SrVO₃, and VO₂, whose ions really pair."], "caution": "The crystal's structure or ground state is in some doubt; see the notes after the results.", "values": {"band_gap_eV": 0.73, "gap_type": "indirect", "least_direct_gap_eV": 0.86, "sizes_of_the_largest_moments_within_atomic_spheres_μB": {"Ti": 0.82}}, "structure": {"cell": {"a": 6.15, "b": 8.242, "c": 5.792}, "sites": [["Ti", "4a", 0, 0, 0], ["Ti", "8b", 0.25, 0.25, 0.237], ["O", "8c", 0, 0.2489, 0.4883], ["O", "8d", 0.2483, 0, 0.7446]], "relaxed_in": "r²SCAN+U (U = 1.4 eV on Ti)", "starting_structure": "a calculated one from the Materials Project"}, "ground_state": {"method": "r²SCAN+U", "program": "dft", "energy_above_hull_meV_per_atom": 65, "band_gap_eV": 0.27, "magnetic_order": "antiferromagnetic"}, "notes_on_the_results": {"notes": ["The remaining notes are on the crystal's structure and ground state.", "The crystal's relaxation began in space group I4/mmm with 7 atoms in the primitive cell, and didn't keep that symmetry.", "The lowest calculated mixture of competing phases rests on the fitted energy of Ti, with which that metal's compounds are usually off by 0.1 eV for each of its atoms, and seldom by over 0.3. Alloys and other metal-rich compounds of Ti are left out in r²SCAN+U, and one of them might lower the mixture.", "Against the structure on which the magnetic orders were first compared, the lowest one's relaxation strains the crystal by up to 3.3% and shifts atoms by up to 0.05 Å."]}, "run_times": {"this_property": ["HSE06 single point with band energies, 2 runs (14 atoms, 48 k-points, spin-polarised): 43 s (bands at 2 k-points) and 53 s (bands at 4 k-points) on 16 vCPUs (AMD EPYC).", "PBEsol+U single point, 2 runs (14 atoms, 3×3×3 k-mesh, spin-polarised): 9 to 10 s each on 4 vCPUs (AMD EPYC).", "PBEsol+U search for the lowest filling of the orbitals (14 atoms, 3×3×3 k-mesh, spin-polarised, light settings): 2.2 min on 4 vCPUs (AMD EPYC).", "HSE06 single point with band energies (14 atoms, 48 k-points, bands at 2 k-points, spin-polarised): 1.8 min on 16 vCPUs (AMD EPYC).", "Together these used 64 vCPU-minutes."]}}